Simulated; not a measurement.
{"formula": "CrO(PO4)", "space_group": "Cc", "property": "refractive index and optical absorption", "method": {"name": "r²SCAN+U by independent particles, moved to HSE06's gap, without excitons, local fields, phonons or spin–orbit coupling", "program": "dft", "known_error": "We have no test on magnets, and in our tests on 54 other crystals with direct gaps over 1.2 eV, it missed the refractive index measured below the gap by 3% on average."}, "notes": ["In a magnet one shift for all transitions is crude, and those within an ion's own shell, which colour many such crystals, are missing.", "The onsets share the error of HSE06's gap. In our tests on 44 magnetic insulators of 3d metals, HSE06 missed the measured gap, mostly an edge of absorption, by 0.7 eV on average, and was usually too wide.", "The remaining notes are on the crystal's structure and ground state.", "In our tests on oxides, the gap in r²SCAN with a U missed measured ones by 0.5 eV on average, and was about as often too wide as too narrow.", "r²SCAN+U can choose the wrong magnetic order, or give one to a crystal that really has none."], "caution": "The crystal's structure or ground state is in some doubt; see the notes after the results.", "values": {"refractive_index_at_long_wavelengths": 1.87, "electronic_permittivity": 3.51, "refractive_index_at_589_nm": 1.93, "refractive_index_at_589_nm_by_polarisation": {"at 25° from a": 1.89, "at 35° from c": 1.95, "along b": 1.97}, "birefringence_at_long_wavelengths": 0.072, "birefringence_at_589_nm": 0.077, "abbe_number": 20, "onset_of_direct_absorption_at_1_per_μm_eV": 3.53, "onset_above_band_gap_eV": 0.08, "onset_of_direct_absorption_at_10_per_μm_eV": 4.09, "direct_absorption_at_589_nm_per_μm": 0, "efficiency_of_an_ideal_solar_cell_0.5_μm_thick_by_direct_absorption_percent": 1.1}, "structure": {"cell": {"a": 7.091, "b": 6.876, "c": 7.782, "beta": 100.24}, "sites": [["Cr", "4a", 0, 0.2066, 0], ["P", "4a", 0.2095, 0.4618, 0.7242], ["O", "4a", 0.0272, 0.4223, 0.148], ["O", "4a", 0.1652, 0.3326, 0.8704], ["O", "4a", 0.1303, 0.0486, 0.0946], ["O", "4a", 0.2712, 0.3365, 0.5807], ["O", "4a", 0.3745, 0.3941, 0.2878]], "relaxed_in": "r²SCAN+U (U = 1 eV on Cr)", "starting_structure": "a calculated one from the Materials Project"}, "ground_state": {"method": "r²SCAN+U", "program": "dft", "energy_above_hull_meV_per_atom": 42, "magnetic_order": "antiferromagnetic"}, "notes_on_the_results": {"notes": ["Every transition is moved up by 1.57 eV, which makes the least direct gap 3.48 eV, as in HSE06. The band gap in HSE06 is 3.45 eV, and without phonons nothing is absorbed between the two.", "The transition across r²SCAN+U's least direct gap is forbidden or nearly so: its Kane energy 2|p|²/m is under 0.01 eV. The first transition at that point whose mean Kane energy is 1 eV or more lies 3.02 eV higher.", "The polarisations' onsets lie close together: their spread, from where one reaches 1 per μm to where all do, is 0.06 eV.", "Up to 10 eV, the mean ε₂, smoothed by 0.1 eV, has peaks of 2.7 at 4.7 eV, 3.3 at 5.5 eV, 4.2 at 6.4 eV and 3.5 at 7.8 eV.", "The remaining notes are on the crystal's structure and ground state.", "The crystal's relaxation moved far from the starting structure.", "Another structure of this formula, one from the Materials Project in space group P4/n, lies 15 meV per atom below the crystal."]}, "run_times": {"this_property": ["HSE06 single point with band energies (28 atoms, 3×3×3 k-mesh, bands at 8 k-points, spin-polarised): 54 s on 16 vCPUs (AMD EPYC).", "r²SCAN+U single point with independent-particle optics (28 atoms, 120 k-points, 60-point k-mesh for the optics, 200 bands, k·p interpolation between the k-points, spin-polarised): 2.2 min on 16 vCPUs (Intel Xeon).", "r²SCAN+U single point with independent-particle optics (28 atoms, 120 k-points, 1 k-point for the optics, 60 empty bands, spin-polarised): 79 s on 16 vCPUs (Intel Xeon).", "Together these used 71 vCPU-minutes."]}}